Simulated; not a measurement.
{"formula": "ZnTi2O2(PO4)2", "space_group": "Fdd2", "property": "lattice thermal conductivity", "of": {"temperature_K": 600}, "method": {"name": "the phonons' Boltzmann equation with three-phonon, four-phonon and isotope scattering, and wave-like tunnelling between branches, on forces from r²SCAN", "program": "The DFT code, phono3py 4.13 and FourPhonon 1.3, with our own scripts for the force constants", "known_error": "In our tests near 300 K, some in PBEsol, crystals that were too anharmonic for this method or had imaginary modes came out at 0.3 to 4 times the measured value."}, "notes": ["The crystal is taken as perfectly ordered, and any mixing of its elements on one kind of site, as in a solid solution, would usually lower the conductivity, and greatly if their masses differ widely.", "An element's sites are numbered in the order in which the structure lists them.", "Wavevectors q are in the reciprocal axes of the conventional cell.", "The remaining notes are on the crystal's structure and ground state.", "In a wide-gap oxide of Ti, V, Nb, Ta, Mo or W, the gap in r²SCAN is typically 0 to 15% below the measured edge of absorption, by our tests."], "caution": "Some of these results are doubtful; see the notes after them.", "structure": {"cell": {"a": 11.137, "b": 17.217, "c": 7.413}, "sites": [["Zn", "8a", 0, 0, 0], ["Ti", "16b", 0.1215, 0.1589, 0.6018], ["P", "16b", 0.0135, 0.1861, 0.0148], ["O", "16b", 0.0108, 0.1036, 0.486], ["O", "16b", 0.0166, 0.3895, 0.6187], ["O", "16b", 0.0293, 0.1642, 0.8162], ["O", "16b", 0.1007, 0.2599, 0.5187], ["O", "16b", 0.1167, 0.2321, 0.089]], "relaxed_in": "r²SCAN", "starting_structure": "a calculated one from the Alexandria database"}, "values": {"conductivity_W_per_m_K": null}, "ground_state": {"method": "r²SCAN", "program": "dft", "energy_above_hull_meV_per_atom": 82, "magnetic_order": "none"}, "notes_on_the_results": {"notes": ["The conductivity isn't settled, since at 600 K the calculated widths of its phonons are on average 9.3% of their frequencies, and we trust this perturbation theory only up to 8%. The fitted force constants give no imaginary phonon.", "The mesh of phonons is too coarse for it. The solution itself came to 1.54 W/(m K), as a mean over directions. That and the figures below may be far off, and count as no values. In our tests, crystals that were too anharmonic mostly came out at 0.4 to 0.9 times their measured conductivities, but CuI at 4 times. The force constants were fitted to the forces in 70 randomly displaced supercells, with Born charges found by perturbation theory with r²SCAN.", "By direction, the solution came to 1.69 W/(m K) along a, 1.18 along b and 1.76 along c.", "The heat capacity is 3.06 MJ/(m³ K). In displacements as large as classical thermal motion's, the cubic forces are 19% of the harmonic ones. The strongest bonds set that figure, which says little of a loosely held atom. Over all the modes, most of which carry little heat, the phonons' widths are on average 9.3% of their frequencies. Four-phonon collisions make 25% of the scattering of those that carry the heat.", "Half of the heat is carried by phonons below 81 cm⁻¹, and nine tenths below 737, in a spectrum that reaches 1221. Half is carried by free paths of over 0.91 nm, in modes that hold 1.7% of the heat capacity. Half is carried by phonons that are faster than 2.7 km/s, and half by those that live longer than 0.50 ps. These medians follow whichever modes still carry the heat, so more scattering can raise them.", "By frequency, in steps of 100 cm⁻¹ from zero, the shares of the heat are 52, 10, 4, 5, 4, 6, 6, 7, 1 and 3%, with 2% above 1000. By branch, counted from the lowest at each wavevector, the first 6 carry 20, 20, 7, 3, 1 and 1%, and the other 84 together 48%.", "These are the 8 modes with the largest shares of the heat on this mesh of 180 wavevectors, each with its number of equivalent wavevectors, its frequency, speed and lifetime, and their joint share: branch 2 at q = (0, 0, 1/5), ×2, 30 cm⁻¹, 3.0 km/s, 13 ps, 6.2%; branch 1 at q = (0, 1/3, 0), ×2, 22 cm⁻¹, 3.3 km/s, 18 ps, 6.1%; branch 2 at q = (0, 1/3, 1/5), ×4, 38 cm⁻¹, 3.3 km/s, 3.9 ps, 3.3%; branch 2 at q = (0, 1/3, 0), ×2, 22 cm⁻¹, 3.3 km/s, 8.8 ps, 3.0%; branch 3 at q = (0, 1/3, 0), ×2, 32 cm⁻¹, 4.5 km/s, 4.3 ps, 2.6%; branch 1 at q = (0, 0, 1/5), ×2, 29 cm⁻¹, 3.0 km/s, 4.9 ps, 2.2%; branch 1 at q = (0, 1/3, 1/5), ×4, 36 cm⁻¹, 2.9 km/s, 3.2 ps, 2.1%; branch 2 at q = (1/3, 0, 0), ×2, 33 cm⁻¹, 3.0 km/s, 3.7 ps, 2.0%. The modes nearest Γ also stand for the longer waves that the mesh misses, so their shares, and those of the lowest frequencies, depend on the mesh. The four-phonon rates are sampled at random, so the lifetime and share of a mode that is scattered mostly that way can be far off.", "It would be 14% higher without four-phonon scattering, the same with one isotope of each element, and 2% higher by relaxation times. Tunnelling between modes gives 69% of it, or 1.1 W/(m K), which is left out of the shares of the heat above. Our own correction for the longest sound waves, which phono3py's mesh samples poorly, gives 4% of the conductivity. In grains of 100 nm, whose walls scatter every phonon, it is 1.52 W/(m K), or 99% as much. That includes 1.1 W/(m K) of tunnelling, which was calculated again with the walls' scattering added to the modes' widths. Of the heat in those grains, tunnelling aside, half is carried below 115 cm⁻¹ and nine tenths below 752, and the lowest three branches carry 43%. With tunnelling, the conductivity within such a grain is 1.67 W/(m K) along a, 1.12 along b and 1.76 along c. Tunnelling isn't calculated again for the mean values without four-phonon scattering and with one isotope of each element, but is held at 1.1 W/(m K).", "By the fitted force constants, the lowest optical mode at Γ is 83 cm⁻¹, with 51% of its kinetic energy on O (22% on O1 and 12% on O5) and 40% on Zn; and the lowest mode of the waves that double the cell, at q = (1/2, 1/2, 1/2), is 42 cm⁻¹, with 54% of its kinetic energy on O (17% on O1 and 13% on O4), 25% on Zn, 10% on P and 10% on Ti. A mode can be low because its atoms are heavy, so these shares needn't show which atom is held most loosely.", "At 600 K its phonons are strongly damped. Heat then also shifts their frequencies, which is left out, and can change the value by a third or more.", "A separate calculation of its harmonic spectrum, by frozen waves, found no imaginary mode at its own wavevectors."]}, "run_times": {"this_property": ["Drawing of randomly displaced supercells: 3 s on 4 vCPUs (Intel Xeon).", "r²SCAN single point, 72 runs: from 8 s (120 atoms, 2 k-points) to 55 s (150 atoms, 4 k-points) on 16 vCPUs, summing to 26 min.", "r²SCAN single point, 2 runs (90 atoms, 2 k-points): 23 s each on 4 vCPUs (Intel Xeon).", "r²SCAN DFPT permittivity and Born charges with their ground state (30 atoms, 32 k-points, further k-points of its own for the field's response): 40 s on 16 vCPUs (Intel Xeon).", "phono3py and FourPhonon, phonon Boltzmann transport with three-phonon scattering and randomly sampled four-phonon processes, after a fit of force constants to given forces (30 atoms, 180 three-phonon q-points): 8.1 min on 16 vCPUs (AMD EPYC).", "Together these used 9.2 vCPU-hours."]}}